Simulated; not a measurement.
{"step": "Ru(PhEt)(chd)* → Ru(chd)* + PhEt*", "covered_by": "CO*, 10 in the cell, or 5.9 a nm²", "abbreviations": {"PhEt": "ethylbenzene, C8H10", "chd": "1,3-cyclohexadiene, C6H8"}, "face": "Ru(10-15)", "about": "Part of a network of reactions for the thermal atomic layer deposition of Ru on itself. The slab was cut from the crystal at rev-vdW-DF2's lattice (a = 2.711, c = 4.276 Å), and is 7.2 Å thick, with its lowest 50% of atoms held. It has narrow (0001) terraces, between steps of both close-packed sorts. In rev-vdW-DF2's tests of this slab with Cl, CO and an adatom, a finer k-mesh than the energies' moved an energy of adsorption by up to 0.01 eV (0.6%), a wider cell (where the site was the same) by 0.01 eV (0.6%), and more held layers by 0.13 eV (7.0%), where the percentages are of those energies' mean size.", "method": "Plane-wave PAW DFT in our DFT code. rev-vdW-DF2 made the structures and vibrations, from starts that learned potentials proposed, and r²SCAN+rVV10, optB88-vdW and RPBE are single points on those structures. optB88-vdW is close kin to rev-vdW-DF2, so their agreement shows little. RPBE has no dispersion, so it binds large fragments too weakly, to the slab and to each other. A star marks what is adsorbed. Energies are electronic, with no zero-point energy unless they say so. PET-MAD ran with D3 dispersion. The slab is Ru100, with its lowest 50 atoms held, in a cell of 1.69 nm² by 25 Å, with a dipole correction. Its k-mesh is 2×2 shifted for structures and 2×2 shifted for energies, which are extrapolated from a Gaussian smearing of 0.2 eV. Each energy had a search for lower electronic states. rev-vdW-DF2's also tested for a magnet, and the other methods have spin only where it found one. In a bond or a structure the slab's atoms are marked (s) and the layer's (l), and z is from the slab's highest atom under the layer alone. Atoms count as bonded within 1.22 times the sum of their covalent radii plus 0.1 Å, and hollows of different stacking aren't told apart. Wavenumbers are with the slab held still, so by the reduced mass the stretch of a bond to one of its atoms is too low, by up to about half where that atom is much the lighter. The layer is held still too, so the stretch of a heavy atom's bond to one of its light atoms can be several times too low. The layer's copies are spectators, and whatever the equation names is added to them. Every structure has that same count, which stay whole on the slab but are arranged anew, and its energy is taken against the layer alone, as its own search arranged it, which needn't be the lowest way. What is added can squeeze the spectators into the rest of a small cell, which can cost more than on a wide face at this coverage. Only a metal atom that is added, bare or in a complex, may bond to spectators, and not if one of its ligands is their like. Any other bond to one counts as another species, and so as another step. Whether such a layer would form, or last at a process's temperature, isn't tested here. Each reactant and product is at its lowest found, in a cell of its own with the whole layer. But Ru(PhEt)(chd)* was sought by landing the free molecule, so a lower form may lie behind a barrier. A path may pass through such a form, and the values still count from the given one.", "the_layer_alone_in_rev-vdW-DF2": {"copies_by_their_bonds": {"C to 2 Ru": 10}}, "search": "The learned potential PET-MAD began 32 scans, tried tops in 64 further arrangements of the spectators, and refined the lowest. Another search began from a low pose of Ru(PhEt)(chd)* that DFT had relaxed. DFT tried only the lowest few paths, and a lower one may exist. Moves between sites, of the spectators too, are taken to be faster than the step.", "known_errors": ["Against 15 barriers of small molecules on Ru, Rh, Ir and NiAl, derived from measurements (three are those of functionals that match molecular beams, one of them RPBE), the mean absolute error was 0.41 eV (46% of the mean size) in rev-vdW-DF2, 0.50 (55%) in r²SCAN+rVV10, 0.35 (39%) in optB88-vdW and 0.16 (18%) in RPBE. On average rev-vdW-DF2 put the 7 from the gas 0.56 eV (77%) too low, the 5 splittings on the surface 0.29 eV (31%) too low and the 3 recombinations 0.28 eV (22%) too high. In rev-vdW-DF2, 29 differences between them of over 0.2 eV (0.87 on average) were 58% off, and 86% had the right sign. So rev-vdW-DF2 missed our pass mark (0.2 eV and 25%, with differences under 50% off and 85% right in sign). RPBE met it. Trends between faces are barely tested. No measured case had a halogen, a precursor or a large ligand, or was on Mo or a silicide.", "In all 26 whole reactions that were checked against tabulated enthalpies (of metal halides, carbonyls and RuO₄), all four methods put the way from the gaseous precursor to the film too far uphill, by a mean 1.6 to 1.9 eV a molecule (47% to 57% of the mean size). Their spread doesn't show this error, and how it's shared among the steps is unknown.", "That check is of clean faces. Among spectators only two values were checked, water's binding among O on Ru and CO's barrier to burning among O on Rh (with 0.44 of a layer, against the measured 0.5), and the mean absolute error was 0.18 eV (20% of the mean size) in rev-vdW-DF2, 0.33 (37%) in r²SCAN+rVV10, 0.18 (21%) in optB88-vdW and 0.27 (30%) in RPBE. These are too few for a pass.", "A lower arrangement may exist. A fragment that is no step's reactant has seldom had such a start.", "Of 161 random states and tops on covered faces, a search twice as long from another seed found one lower by over 0.1 eV for 29 (18%), by 1.12 eV at most, and only a higher one for 25. It found one for 1 of the 2 that had none.", "In 14 random cases with no spin in the narrower cells, VASP's r²SCAN+rVV10 gave the saddles' heights over their two ends within 0.008 eV of this program's on average (1.0% of their mean size), and 0.04 eV at worst."], "outcome": "The top is a saddle that was converged on DFT's forces, with a negative curvature along its mode. DFT relaxations from its two sides gave the structures before and after it. Those could stop at 0.05 eV/Å, so either may be a shelf and no true minimum. The Ru–C distance is already 2.57 Å in the minimum before this saddle, as such a bond is stretched in the reactant too.", "top_above_the_reactants_eV": {"covered": {"rev-vdW-DF2": 0.08, "r²SCAN+rVV10": 0.09, "optB88-vdW": 0.03, "RPBE": 0.01, "range": "0.08 eV, of values near zero (0.06 eV without RPBE)"}, "clean": {"rev-vdW-DF2": 0.14, "r²SCAN+rVV10": 0.16, "optB88-vdW": 0.07, "RPBE": 0.07}}, "top_above_the_free_molecule_eV": {"covered": {"rev-vdW-DF2": -4.46, "r²SCAN+rVV10": -5.36, "optB88-vdW": -4.23, "RPBE": 0.56, "range": "5.92 eV, 162% of their mean size (1.13 eV without RPBE)", "signs": "differ, but only by RPBE's"}, "clean": {"rev-vdW-DF2": -5.4, "r²SCAN+rVV10": -6.05, "optB88-vdW": -5.3, "RPBE": -2.34}}, "rise_of_the_top_from_the_clean_face_eV": {"rev-vdW-DF2": 0.94, "r²SCAN+rVV10": 0.7, "optB88-vdW": 1.08, "RPBE": 2.91, "range": "2.21 eV, 157% of their mean size (0.38 eV without RPBE)", "signs": "agree"}, "entrance": "PET-MAD pressed the molecule through the layer onto the slab and lifted it off in several ways, and DFT relaxed only the highest point of the lowest one or two, with the height of its centre held and springs that keep its bonds from stretching far, which can raise it. A point whose layer then moved by over 0.8 Å is passed over, so the easiest way in may be lower. It lay 2.0 Å from the slab, and at -0.77 eV against the free molecule in rev-vdW-DF2. So no clear barrier over the gas was seen, but the potential may hide one further in. In rev-vdW-DF2 it takes 1.0 eV/Å to hold it there, so it's on a steep slope, and the top lies elsewhere. The layer moved by up to 0.8 Å in that relaxation, so a point further in may lie higher.", "rates": {"about": "By transition-state theory, at kT/h over the highest in free energy of the top and the two sides, with no tunnelling, diffusion or count of equivalent paths. Where two fragments meet, a constant is per site, and is to be multiplied by both coverages. The adsorbate's atoms vibrate harmonically on a rigid slab, with imaginary modes and those under 50 cm⁻¹ raised to that, which understates the entropy of what is loosely bound. They leave out the layer's own vibrations and the entropy of its arrangements. The products apart have no energy here, so no rise to them is counted.", "°C": [200, 300, 400], "forward": {"rev-vdW-DF2_zero_point_change_to_the_top_eV": 0.01, "rev-vdW-DF2_prefactor_over_the_top_at_300_°C_per_s": "5.1e+12", "log10_rate_constant_per_s": {"rev-vdW-DF2": [11.7, 11.9, 12.1], "r²SCAN+rVV10": [11.6, 11.8, 12.0], "optB88-vdW": [12.2, 12.3, 12.4], "RPBE": [12.4, 12.5, 12.6], "range": [0.8, 0.7, 0.6], "range_without_RPBE": [0.6, 0.5, 0.4]}}, "from_the_gas": {"about": "Of an ideal gas that is trapped at every collision, and then either leaves or takes this step, on 15 sites a nm². It assumes a free way to where the path begins, which may be a ready hole in the layer, so the real chance may be orders of magnitude lower.", "collisions_per_site_and_s_at_10_Pa": [4800.0, 4300.0, 4000.0], "log10_chance_per_collision_if_the_way_in_is_free": {"rev-vdW-DF2": [0.0, 0.0, 0.0], "r²SCAN+rVV10": [0.0, 0.0, 0.0], "optB88-vdW": [0.0, 0.0, 0.0], "RPBE": [-12.9, -11.8, -11.0], "range": [12.9, 11.8, 11.0], "range_without_RPBE": [0.0, 0.0, 0.0]}}}, "in_rev-vdW-DF2": {"apart": {"Ru(PhEt)(chd)*": "Ru to 5 Ru; C to 1 Ru (×8); C to 2 Ru"}, "along_the_path": {"before": {"eV_against_the_top_on_the_structures_mesh": -0.07, "parting_Ru1–C16_Å": 2.57, "bonded": "Ru to 5 Ru; C to 1 Ru (×8); C to 2 Ru"}, "top": {"eV_against_the_top_on_the_structures_mesh": 0.0, "parting_Ru1–C16_Å": 3.09, "bonded": "Ru to 5 Ru; C to 1 Ru (×7); C to 2 Ru"}, "after": {"eV_against_the_top_on_the_structures_mesh": -0.1, "parting_Ru1–C16_Å": 3.69, "bonded": "Ru to 5 Ru; C to 1 Ru (×8)"}}, "at_the_top": {"bonds_to_the_slab_Å": {"Ru1–Ru(s)": [2.52, 2.55, 2.56, 2.57, 2.67], "C9–Ru(s)": [2.19], "C10–Ru(s)": [2.29], "C12–Ru(s)": [2.25], "C14–Ru(s)": [2.16], "C16–Ru(s)": [2.42], "C18–Ru(s)": [2.29], "C20–Ru(s)": [2.18], "C32–Ru(s)": [2.3, 2.48]}, "own_bonds_Å": {"C2–C6": 1.53, "C6–C9": 1.51, "C9–C10": 1.43, "C10–C12": 1.45, "C12–C14": 1.43, "C14–C16": 1.45, "C9–C18": 1.43, "C16–C18": 1.45, "Ru1–C22": 2.37, "C20–C22": 1.45, "Ru1–C24": 2.16, "C22–C24": 1.43, "C24–C26": 1.52, "C26–C29": 1.53, "C20–C32": 1.43, "C29–C32": 1.52}, "bader_charge_e": -0.11, "bader_charges_e": {"Ru1": 0.18, "C2": 0.01, "C6": 0.04, "C9": -0.08, "C10": -0.11, "C12": -0.1, "C14": -0.11, "C16": -0.13, "C18": -0.11, "C20": -0.12, "C22": -0.14, "C24": -0.15, "C26": 0.05, "C29": 0.05, "C32": -0.18}, "work_function_eV": {"the_layer_alone": 6.59, "with_it": 5.03}, "wavenumbers_cm-1": "36i 77 92 99 103 110 113 133 142 166 172 205 224 242 255 261 276 309 313 343 368 396 414 501 505 516 521 539 551 606 695 716 745 749 768 784 810 823 845 872 883 884 896 902 918 930 958 972 980 992 1011 1038 1043 1053 1083 1093 1113 1117 1160 1161 1202 1217 1263 1275 1279 1296 1312 1318 1335 1351 1366 1377 1378 1389 1405 1412 1429 1433 1439 1445 1455 2680 2895 2898 2908 2916 2917 2930 2980 2989 2997 3009 3033 3044 3054 3062 3089 3094 3113", "to_the_nearest_spectators_Å": ["H11–O(l) 2.11", "H23–O(l) 2.22", "H21–O(l) 2.24"], "structure_Å": "Ru1 0.00 0.00 0.48; C2 -3.76 -6.15 2.70; H3 -3.31 -7.09 3.07; H4 -4.60 -5.89 3.35; H5 -4.16 -6.34 1.69; C6 -2.71 -5.04 2.68; H7 -2.33 -4.87 3.71; H8 -1.79 -5.38 2.13; C9 -3.14 -3.71 2.12; C10 -4.50 -3.32 1.91; H11 -5.29 -4.06 2.04; C12 -4.89 -1.92 1.95; H13 -5.92 -1.68 2.23; C14 -3.90 -0.90 1.95; H15 -4.08 0.08 2.38; C16 -2.54 -1.32 1.64; H17 -1.74 -0.60 1.87; C18 -2.17 -2.72 1.79; H19 -1.11 -2.96 1.89; C20 1.55 2.29 1.92; H21 2.53 2.76 2.06; C22 1.42 0.87 2.17; H23 2.34 0.30 2.35; C24 0.17 0.33 2.62; H25 0.23 -0.65 3.11; C26 -0.81 1.33 3.18; H27 -0.43 1.65 4.17; H28 -1.80 0.88 3.37; C29 -0.97 2.56 2.28; H30 -1.62 2.31 1.43; H31 -1.50 3.36 2.82; C32 0.37 3.09 1.80; H33 0.56 4.16 2.00; Ru(s) -0.79 1.16 -1.64; Ru(s) 0.55 -1.32 -1.64; Ru(s) -2.09 -1.14 -0.73; Ru(s) 1.10 2.22 -0.20; Ru(s) 2.41 -0.21 -0.20; Ru(s) -3.33 -3.44 -0.05; Ru(s) -4.61 -1.01 -0.09; Ru(s) -0.02 4.59 -0.15; O(l) -6.95 -5.36 2.06; O(l) 4.38 -0.52 2.08; O(l) 4.47 2.58 0.95"}}, "notes": ["On the clean face, the Ru–C distance is already 2.58 Å in the minimum before the saddle, which is past what counts as a bond. ", "In RPBE the reactant lies above the free molecule at this structure, so barriers and rates from that state mean little there."], "doubts": ["Some of these results are doubtful; see the notes after them."], "notes_on_the_results": {"doubts": ["Ru(PhEt)(chd)* is 0.14 eV higher in rev-vdW-DF2 in the lowest pose found with no bond past the usual limit.", "Ru(PhEt)(chd)* has a ring that lies on the surface, and holds its Ru by only one carbon, so it's well on the way to splitting.", "Ru(PhEt)(chd)* on the clean face is 0.23 eV higher in rev-vdW-DF2 in the lowest pose found with no bond past the usual limit.", "Ru(PhEt)(chd)* on the clean face has a ring that lies on the slab, and holds its Ru by only one carbon, so it's well on the way to splitting.", "In rev-vdW-DF2 1 of 3 starts of Ru(PhEt)(chd)* on the clean face didn't stay as they were. The lowest of those became Ru(PhEt)* + chd*, 0.43 eV above the given state, which may be short-lived."]}, "run_times": ["a search for a fragment's layers with the learned potential PET-MAD (170 atoms): 7,143 s on 16 vCPUs (AMD EPYC).", "anneals by molecular dynamics, and relaxations with a learned potential, and not DFT (120 atoms): 60 s on one shared H100.", "relaxations with a learned potential, and not DFT (120 atoms): 2 s on one shared H100.", "rev-vdW-DF2 relaxation of a slab in our DFT code, 4 runs (120 atoms): 551 to 918 s each on 16 vCPUs (AMD EPYC, Intel Xeon).", "rev-vdW-DF2 single point on a slab in our DFT code, with a search for lower electronic states, 3 runs (120 to 153 atoms): 83 to 1,564 s each on 16 vCPUs (Intel Xeon).", "a search for a fragment's poses with the learned potential PET-MAD (133 atoms): 1,886 s on 16 vCPUs (AMD EPYC).", "a search for a step's saddles with the learned potential PET-MAD, 3 runs (133 to 153 atoms): 1,366 to 5,080 s each on 16 vCPUs (AMD EPYC, Intel Xeon).", "a search for a fragment's poses among spectators with the learned potential PET-MAD (153 atoms): 2,125 s on 16 vCPUs (Intel Xeon).", "rev-vdW-DF2 search for a saddle and its ends in our DFT code, with the learned potential PET-MAD choosing the steps, 3 runs (153 atoms): 1,195 to 9,848 s each on 16 vCPUs (Intel Xeon).", "r²SCAN+rVV10 single point on a slab in our DFT code, with a search for lower electronic states, 2 runs (120 to 153 atoms): 710 to 1,995 s each on 16 vCPUs (Intel Xeon).", "optB88-vdW single point on a slab in our DFT code, with a search for lower electronic states, 2 runs (120 to 153 atoms): 177 to 231 s each on 16 vCPUs (Intel Xeon).", "RPBE single point on a slab in our DFT code, with a search for lower electronic states, 2 runs (120 to 153 atoms): 59 to 152 s each on 16 vCPUs (AMD EPYC, Intel Xeon).", "rev-vdW-DF2 relaxation of a held top in our DFT code, with the learned potential PET-MAD choosing the steps (153 atoms): 426 s on 16 vCPUs (Intel Xeon).", "rev-vdW-DF2 force constants of an adsorbate by finite differences in our DFT code, 6 runs (153 atoms): 1,819 to 4,410 s each on 16 vCPUs (Intel Xeon)."]}